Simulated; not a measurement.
{"molecule": "HfCl3(NHMe)", "what": "The cross section and rate for the ionisation of trichloro(methylamido)hafnium by electrons, with its polarisability, in the gas", "formula": "CH4Cl3HfN", "ligands": {"NHMe": "methylamido"}, "about": "Each species is calculated as one molecule in vacuum, in its lowest form found. Molecules are chosen to fill series, and some have never been made.", "series": ["The ions of MCl3(NHMe), in the gas", "The ions of Hf(NHMe)X3, in the gas", "The ions of HfCl3X, in the gas", "The ions of HfCl₄₋ₙ(NHMe)ₙ, in the gas"], "method": {"structure": "The lowest form found of the neutral, a singlet, from starts that the learned potential OrbMol-v2 proposed. It was relaxed in ωB97X-D3(BJ), in PySCF.", "cross_section": "The binary-encounter-Bethe (BEB) model of Kim and Rudd (Phys. Rev. A 50, 3954), a formula with no fitted constant, on the binding and kinetic energies of Hartree–Fock orbitals from PySCF 2.15.1. Those are in def2-TZVP. The level with the largest share (99%) of the orbital that ωB97X-D3(BJ)'s ion lacks is moved to ωB97M-V's vertical ionisation energy, as is any that lies above that, and the others keep Hartree–Fock's energies, which are often too deep. The rates depend strongly on those levels, so they're rougher than the peak. It's the total over all the ions that a collision gives, but leaves out excitation followed by autoionisation. Orbitals of like energies are listed together. Atoms beyond Ne have that basis uncontracted, and SBKJC core potentials, after Huo and Kim (Chem. Phys. Lett. 319, 576). Ionisation from those cores is left out.", "on_G₀W₀'s_levels": "The same sum, on ωB97X-D3(BJ)'s orbitals in that basis, with their binding energies from PySCF's G₀W₀ (density-fitted, by analytic continuation), and with no level moved. Each estimates a band of the photoelectron spectrum, without spin–orbit coupling, though beyond about 20 eV a real band often breaks up into satellites. Levels that DFT puts deeper than 40 eV only keep DFT's energies, and are marked so. A level's make-up is Löwdin's, in the free atoms' orbitals.", "dipole_and_polarisability": "ωB97M-V without its VV10 term, in PySCF, with all electrons in x2c-TZVPPall and diffuse functions. The polarisability is the electronic part alone, from the dipole in small static fields."}, "checks_against_measurements": ["On 1 measured peak cross section of a transition metal's compound, BEB on Hartree–Fock's levels is off by 0.30 Å² (2.0%), but that is too few to judge. BEB on G₀W₀'s levels is off by 9.7%.", "The rates, and the cross sections away from the peak, aren't checked.", "On 23 measured first photoelectron bands of transition metals' compounds (mostly closed shells), G₀W₀ is off by a mean of 0.25 eV (2.6%) and at most 0.7 eV, which passes the limit of 5% that was set beforehand. Their deeper levels aren't checked.", "On 16 measured polarisabilities (of hydrides, halides, three metallocenes and OsO4), ωB97M-V is off by a mean of 0.31 Å³ (3.6%), which passes the limit of 6% that was set beforehand, as do its trends. It had no case like this one, so this counts as unchecked."], "vertical_ionisation_energy_eV": {"ωB97M-V": 9.67, "PBE0-D3(BJ)": 9.48, "r²SCAN-D4": 9.33, "B2GP-PLYP-D3(BJ)": 9.68, "CCSD(T)": 9.78}, "Hartree–Fock_orbitals_[binding_eV,kinetic_eV,electrons]": [[10.9, 38.3, 2, "moved to the ionisation energy"], [12.5, 23.4, 2], [12.9, 23.5, 4], [13.1, 23.4, 2], [13.4, 22.0, 4], [14.0, 26.9, 4], [14.2, 33.8, 2], [14.7, 24.0, 2], [16.2, 35.9, 2], [16.7, 27.1, 2], [18.4, 33.2, 2], [24.9, 39.0, 2], [29.3, 15.8, 6], [31.9, 48.0, 2], [46.7, 42.9, 6], [83.3, 33.2, 2], [306.8, 436.0, 2], [423.5, 601.9, 2]], "BEB_cross_section_Å²": {"10 eV": 0.0404, "12 eV": 0.304, "15 eV": 1.85, "20 eV": 6.07, "30 eV": 11.8, "50 eV": 16.4, "70 eV": 17.4, "100 eV": 16.9, "200 eV": 13.4, "500 eV": 7.8, "1000 eV": 4.72}, "its_peak": {"eV": 74, "Å²": 17.4}, "BEB_rate_coefficient_for_Maxwellian_electrons_m³_per_s": {"kT = 2 eV": {"value": 2.8e-16, "with_the_methods'_highest_and_lowest_ionisation_energies": [2.8e-16, 3.2e-16]}, "kT = 3 eV": {"value": 2.7e-15, "with_the_methods'_highest_and_lowest_ionisation_energies": [2.7e-15, 2.9e-15]}, "kT = 5 eV": {"value": 2.1e-14, "with_the_methods'_highest_and_lowest_ionisation_energies": [2e-14, 2.1e-14]}, "kT = 10 eV": {"value": 1.2e-13, "with_the_methods'_highest_and_lowest_ionisation_energies": [1.2e-13, 1.2e-13]}}, "on_G₀W₀'s_levels": {"G₀W₀_levels_[binding_eV,kinetic_eV,electrons,make-up]": [[10.0, 39.3, 2, "66% N 2p"], [11.7, 23.8, 2, "99% Cl 3p"], [12.0, 24.2, 4, "89% Cl 3p"], [12.3, 24.3, 2, "88% Cl 3p"], [12.5, 22.6, 4, "84% Cl 3p"], [13.0, 25.8, 2, "81% Cl 3p"], [13.1, 31.0, 4, "49% Cl 3p"], [13.6, 24.3, 2, "81% Cl 3p"], [15.1, 36.1, 2, "36% C 2p, 35% N 2p"], [15.6, 27.5, 2, "53% C 2p, 28% H 1s"], [16.9, 33.9, 2, "41% N 2p, 29% C 2p"], [22.2, 40.2, 2, "34% H 1s, 30% C 2s"], [24.5, 15.8, 6, "89% Cl 3s"], [27.4, 48.6, 2, "47% N 2s"], [42.3, 42.9, 6, "97% Hf 5p", "DFT's"], [74.6, 33.6, 2, "98% Hf 5s", "DFT's"], [280.8, 435.5, 2, "99% C 1s", "DFT's"], [392.4, 601.4, 2, "100% N 1s", "DFT's"]], "BEB_cross_section_Å²": {"10 eV": 0.00255, "12 eV": 0.275, "15 eV": 2.77, "20 eV": 7.59, "30 eV": 13.9, "50 eV": 18.8, "70 eV": 19.7, "100 eV": 19.0, "200 eV": 14.8, "500 eV": 8.57, "1000 eV": 5.16}, "its_peak": {"eV": 70, "Å²": 19.7}, "BEB_rate_coefficient_for_Maxwellian_electrons_m³_per_s": {"kT = 2 eV": 3.7e-16, "kT = 3 eV": 3.6e-15, "kT = 5 eV": 2.6e-14, "kT = 10 eV": 1.4e-13}, "agreement": "Its first level, at 9.98 eV, is 3% above ωB97M-V's vertical ionisation energy. Its peak is 13% above that on Hartree–Fock's levels, and its rate at kT = 3 eV is 31% above theirs."}, "in_ωB97M-V": {"dipole_moment_D": 3.02, "mean_polarisability_Å³": 15.2}, "atoms_in_ωB97X-D3(BJ)_Å": "Hf 0.000 0.000 0.000; Cl -0.549 2.040 -0.991; Cl 0.769 0.228 2.202; Cl 1.581 -1.218 -1.229; C -1.620 -2.431 0.630; N -1.660 -1.083 0.065; H -0.601 -2.669 0.956; H -1.905 -3.187 -0.107; H -2.267 -2.521 1.508; H -2.581 -0.816 -0.255", "run_times": ["ωB97X-D3(BJ) relaxations of a neutral species, with its vibrations, and its single points in four functionals and with spin–orbit coupling, and its ions at that structure, its Hartree–Fock orbitals and its dipole in small fields, in PySCF (10 atoms): 758 s on 8 vCPUs (AMD EPYC).", "ωB97X-D3(BJ) single points of a neutral and its cation, with the neutral's Hartree–Fock orbitals and G0W0 levels, in PySCF (10 atoms): 122 s on 8 vCPUs (AMD EPYC)."]}